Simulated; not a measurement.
{"formula": "La2Sc2Si2O", "space_group": "I4/mmm", "property": "magnetic moments under pressure", "method": {"name": "r²SCAN, from cells of slightly less and more volume with the shape and atoms relaxed, at 0 K", "program": "dft", "known_error": "In our tests of r²SCAN on three strongly magnetic metals, the net moment's fall with pressure was within 12% of the measured one in two of them, but three times too small in YFe₂, and in 29 crystals whose d ln m/d ln V was 1 or more, another meta-GGA found no magnetic order in half, and typically differed by a factor of two in the rest."}, "notes": ["The remaining notes are on the crystal's structure and ground state.", "r²SCAN can give a metal moments that are too large, or that the real one lacks, and can choose the wrong order."], "structure": {"cell": {"a": 4.316, "c": 16.251}, "sites": [["La", "4e", 0, 0, 0.1736], ["Sc", "4c", 0, 0.5, 0], ["Si", "4e", 0, 0, 0.3803], ["O", "2a", 0, 0, 0]], "relaxed_in": "r²SCAN", "starting_structure": "a calculated one from the Alexandria database"}, "values": {"log_moment_slope_with_log_volume": 1.04, "hydrostatic_bulk_modulus_GPa": 81.0}, "ground_state": {"method": "r²SCAN", "program": "dft", "energy_above_hull_meV_per_atom": 0, "magnetic_order": "ferromagnetic"}, "notes_on_the_results": {"notes": ["With 2% less and more volume (steps of 0.02 in ln V), and the shape and atoms relaxed, in the same magnetic order, the pressure changes by +1.70 and −1.54 GPa, which is a bulk modulus of 81.0 GPa. Each 1% of volume changes a by 0.27% and c by 0.47%.", "The integral of the spin density's size, which is 0.25 μB per atom, changes by −1.77% when squeezed and by +2.40% when stretched, so d ln m/d ln V is 1.04. The net moment changes by −0.018 and +0.028 μB per formula unit."]}, "run_times": {"this_property": ["r²SCAN relaxation in a fixed cell, 7 runs (7 atoms, 576 k-points, spin-polarised): from 11 s (1 step) to 16 s (4 steps) on 16 vCPUs (AMD EPYC), summing to 95 s."]}}